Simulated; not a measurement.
{"formula": "Ag3IF3", "space_group": "C2/m", "property": "plasma frequency and Fermi velocity", "method": {"name": "r²SCAN", "program": "The DFT code and BoltzTraP2 26.3.1", "known_error": "In our tests on 28 metals, its plasma frequencies missed the measured ones by 13% in the median and were mostly too high, most of all in the magnets Fe and FeSn, at 1.7 and 2.6 times the measured."}, "notes": ["BoltzTraP2 interpolated the bands from 1124 irreducible k-points. The sums over the Fermi surface are at 300 K, without spin–orbit coupling. The plasma frequency is Drude's, unscreened. All electrons are taken to have one mean free path λ, which isn't calculated. Correlations that make electrons heavier are left out."], "caution": "The crystal's structure or ground state is in some doubt; see the notes after the results.", "values": {"plasma_frequency_eV": 2.08, "rms_fermi_velocity_1e5_m_per_s": 2.09, "resistivity_times_mean_free_path_1e-16_ohm_m2": 28.5, "lowest_plasma_frequency_eV": 0.33, "highest_plasma_frequency_eV": 3.37, "resistivity_times_mean_free_path_along_best_axis_1e-16_ohm_m2": 12.1, "resistivity_times_mean_free_path_along_worst_axis_1e-16_ohm_m2": 485}, "structure": {"cell": {"a": 13.032, "b": 3.828, "c": 11.866, "beta": 115.76}, "sites": [["Ag", "4i", 0.0017, 0, 0.2805], ["Ag", "4i", 0.2382, 0, 0.1238], ["Ag", "4i", 0.2915, 0, 0.3988], ["I", "4i", 0.3804, 0, 0.8008], ["F", "4i", 0.1522, 0, 0.4802], ["F", "4i", 0.1732, 0, 0.9035], ["F", "4i", 0.4231, 0, 0.3188]], "relaxed_in": "r²SCAN", "starting_structure": "a calculated one from the Alexandria database"}, "ground_state": {"method": "r²SCAN", "program": "dft", "energy_above_hull_meV_per_atom": 39, "magnetic_order": "none"}, "notes_on_the_results": {"notes": ["The plasma frequency is 3.37 eV along b, 1.23 along a and 0.33 normal to the ab plane, with a root mean square of 2.08. On their own k-mesh, these sums have 0.72 states per eV and atom at the Fermi level.", "The resistivity times λ is 12.1 × 10⁻¹⁶ Ω m² along b, 49.3 along a and 485 normal to the ab plane, with a harmonic mean of 28.5.", "The remaining notes are on the crystal's structure and ground state.", "The crystal's relaxation began in space group P-1 with 14 atoms in the primitive cell, and ended within 0.03 Å of the higher symmetry of space group C2/m.", "By the formula's charges, there are holes on its Ag or its anions, which r²SCAN may spread too far. So the real crystal may have moments or a gap, as most other salts with such holes do in our calculations."]}, "run_times": {"this_property": ["r²SCAN single point with band energies, 6 runs (14 atoms, 180 k-points): from 27 s to 47 s (both of those: bands at 562 k-points) on 16 vCPUs (Intel Xeon), summing to 3.5 min.", "BoltzTraP2, band interpolation and Boltzmann transport, 3 runs (14 atoms): from 4 s (5 bands, 142 irreducible k-points) to 9 s (6 bands, 1,124 irreducible k-points) on 4 vCPUs (AMD EPYC), summing to 18 s.", "Together these used 58 vCPU-minutes."]}}